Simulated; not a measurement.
{"formula": "AgFeO2", "space_group": "P6_3/mmc", "property": "a calculation that gave no result", "of": {"calculation": "magnetocrystalline anisotropy", "settings": {"functional": "r2SCAN", "self-consistent": false}}, "method": {"name": "magnetocrystalline anisotropy, for the crystal as relaxed in r²SCAN+U (U = 2.5 eV on Fe)", "program": "dft"}, "notes": ["The remaining notes are on the crystal's structure and ground state.", "In our tests on oxides, the gap in r²SCAN with a U missed measured ones by 0.5 eV on average, and was about as often too wide as too narrow.", "r²SCAN+U can choose the wrong magnetic order, or give one to a crystal that really has none."], "caution": "The crystal's structure or ground state is in some doubt; see the notes after the results.", "structure": {"cell": {"a": 3.043, "c": 12.448}, "sites": [["Ag", "2c", "1/3", "2/3", 0.25], ["Fe", "2a", 0, 0, 0], ["O", "4f", "1/3", "2/3", 0.0823]], "relaxed_in": "r²SCAN+U (U = 2.5 eV on Fe)", "starting_structure": "a calculated one from the Materials Project"}, "ground_state": {"method": "r²SCAN+U", "program": "dft", "energy_above_hull_meV_per_atom": 0, "magnetic_order": "antiferromagnetic"}, "notes_on_the_results": {"notes": ["The anisotropy is not settled, since the spins' response to spin–orbit coupling comes out unstable. An unstable response may be the method's fault, or the calculated collinear order may be no minimum.", "The remaining notes are on the crystal's structure and ground state.", "In its magnetic order, a distortion strains the crystal by up to 0.2%, which is averaged out in the structure that is given."]}, "run_times": {"this_calculation": ["r²SCAN single point with force-theorem magnetic anisotropy, stopped by an error, 3 runs (32 atoms, 24 k-points, spin-polarised): 34 to 96 s each on 16 vCPUs (AMD EPYC), summing to 2.8 min."]}}